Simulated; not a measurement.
{"formula": "Pd4Pt3Cu2", "space_group": "C2/m", "property": "Bader charges", "method": {"name": "r²SCAN, with Bader's analysis of the density", "program": "our DFT code", "known_error": "In our tests on over 100 crystals, our DFT code's and VASP's mean charges of an element differed by 0.01 e in the median, and by about 0.3 e at most, in perchlorates, where our DFT code's match a calculation with all the electrons."}, "notes": ["Sites are numbered by element in the order of the structure's list, and are given only where an element's atoms differ by 0.05 e or more.", "A Bader charge is not an oxidation state: in a salt it's usually smaller, and in an alloy it also counts how the atoms share the space.", "Our own script averages the atoms' charges, and gives any maximum of the density on a bond between two like atoms of a non-metal or metalloid to those atoms.", "Electrons between the atoms, as in an electride, count as an atom's unless the density has a maximum there.", "The values leave out spin–orbit coupling."], "values": {"mean_charges_e": {"Pd": 0.01, "Pt": -0.24, "Cu": 0.34}, "charges_of_unlike_sites_e": {"Pd1": -0.03, "Pd2": 0.06, "Pt1": -0.28, "Pt2": -0.22}, "mean_basin_volumes_Å3": {"Pd": 14.4, "Pt": 16.6, "Cu": 11.1}}, "structure": {"cell": {"a": 13.57, "b": 2.716, "c": 9.34, "beta": 131.06}, "sites": [["Pd", "4i", 0.0487, 0, 0.7612], ["Pd", "4i", 0.333, 0, 0.6693], ["Pt", "2a", 0, 0, 0], ["Pt", "4i", 0.372, 0, 0.408], ["Cu", "4i", 0.2932, 0, 0.9189]], "relaxed_in": "r²SCAN", "starting_structure": "a calculated one from the Alexandria database"}, "ground_state": {"method": "r²SCAN", "program": "our DFT code", "energy_above_hull_meV_per_atom": 58, "magnetic_order": "none"}, "notes_on_the_results": {"notes": ["The remaining notes are on the crystal's structure and ground state.", "Another structure of this formula, one from Alexandria in space group C2/m too but with its atoms arranged differently, lies 44 meV per atom below the crystal."]}, "run_times": {"this_property": ["Our DFT code, r²SCAN single point with Bader charges (9 atoms, 756 k-points): 42 s on 16 vCPUs (Intel Xeon)."]}}